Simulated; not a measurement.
{"formula": "YAsP4", "space_group": "P2_1/m", "property": "dielectric response", "method": {"name": "r²SCAN perturbation theory, at 0 K", "program": "dft", "known_error": "In our tests against measurements, in r²SCAN, electronic permittivities of main-group and closed-shell compounds were typically 4% too high (65 crystals), and static ones under 20 were 4% off (85, mostly measured at room temperature)."}, "notes": ["In our tests on crystals that have gaps under 1.5 eV and no Pb or Bi, the electronic permittivity was up to 40% off.", "The indices and the reflectance, at normal incidence, hold well below the gap and above the vibrations, and the polarisability is by Clausius and Mossotti's relation. A single permittivity is a mean over directions, and the single index and the reflectance follow from the mean electronic permittivity. The principal indices are listed lowest first, and the birefringence is their spread.", "Tensors have x along a and y in the plane of a and b, and a Born tensor is that of the atom at its site's listed position, with a row for each direction of the field. An element's sites are numbered in the structure's order.", "The listed frequencies are harmonic, at Γ and transverse, with each degenerate set given once. Stability away from Γ wasn't calculated."], "caution": "Some of these results are doubtful; see the notes after them.", "structure": {"cell": {"a": 5.004, "b": 9.553, "c": 5.418, "beta": 101.84}, "sites": [["Y", "2e", 0.014, 0.25, 0.1562], ["As", "2e", 0.7368, 0.25, 0.6109], ["P", "4f", 0.2887, 0.0255, 0.9042], ["P", "4f", 0.3827, 0.0886, 0.5481]], "relaxed_in": "r²SCAN", "starting_structure": "a calculated one, made by putting other elements into a structure from the Materials Project or the Crystallography Open Database and relaxing it with the learned potential PET-OMat"}, "values": {"static_permittivity": 13.7, "electronic_permittivity": 11.9, "ionic_permittivity": 1.88, "refractive_index": 3.44, "principal_refractive_indices": [3.359, 3.411, 3.562], "birefringence": 0.203, "reflectance_below_the_gap": 0.303, "electronic_polarisability_Å3_per_formula_unit": 23.7, "static_permittivity_tensor": [[14.9, 0, -0.7], [0, 13.4, 0], [-0.7, 0, 12.9]], "electronic_permittivity_tensor": [[12.0, 0, -0.7], [0, 11.6, 0], [-0.7, 0, 12.0]], "born_charges_e": [{"site": "Y", "mean": 2.61, "tensor": [[3.11, 0, 0.21], [0, 2.51, 0], [0.21, 0, 2.22]]}, {"site": "As", "mean": -0.79, "tensor": [[-0.86, 0, 0.02], [0, -0.65, 0], [0.47, 0, -0.84]]}, {"site": "P1", "mean": -1.12, "tensor": [[-0.95, -0.25, 0.57], [-0.12, -1.4, -0.31], [0.33, -0.11, -1.0]]}, {"site": "P2", "mean": 0.21, "tensor": [[-0.17, 0.48, -0.68], [0.48, 0.47, 0.25], [-0.67, 0.09, 0.32]]}], "infrared_active_frequencies_cm-1": [112, 116, 125, 148, 149, 173, 190, 212, 222, 223, 254, 338, 355, 466, 467], "permittivity_that_each_adds": [0.02, 0.01, 0.23, 0.58, 0.01, 0.1, 0.15, 0.0, 0.01, 0.48, 0.14, 0.06, 0.0, 0.0, 0.1], "other_optical_frequencies_cm-1": [93, 100, 122, 154, 156, 190, 240, 255, 282, 287, 348, 376, 436, 442, 458, 467, 482, 495], "highest_polar_longitudinal_frequency_cm-1": 472}, "ground_state": {"method": "r²SCAN", "program": "dft", "energy_above_hull_meV_per_atom": 15, "magnetic_order": "none"}, "notes_on_the_results": {"notes": ["The k-mesh may be coarse for the vibrations. It wasn't refined further, since a small error in their forces would change the static permittivity by under 4%.", "The least direct gap is only 0.93 eV in r²SCAN, whose gaps are usually too narrow, so the electronic permittivity and the figures that grow with it may be too large. In our tests r²SCAN's ε∞ was 7% above measurement in GaAs, but 29% in Cu₂O, whose band edge has d states.", "Of the 1.88 that the ions add to the mean permittivity, 0.58 comes from the vibration at 148 cm⁻¹ (kinetic energy 42% Y, 31% P and 28% As), 0.48 from that at 223 cm⁻¹ (68% P and 30% Y) and 0.23 from that at 125 cm⁻¹ (40% As, 39% P and 22% Y). The polar vibrations' mean frequency, weighted by what each adds and taken over inverse squares, is 173 cm⁻¹.", "The lowest optical vibration's kinetic energy is 52% As, 35% Y and 13% P, and the highest one's 99% P.", "The structure's symmetry forbids piezoelectricity.", "The remaining notes are on the crystal's structure and ground state.", "In r²SCAN, a gap as narrow as this crystal's is often half the real one, or less."]}, "run_times": {"this_property": ["r²SCAN DFPT Γ-point phonons, permittivity and Born charges with their ground state (12 atoms, 108 k-points, further k-points of its own for the field's response): 5.6 min on 4 vCPUs (Intel Xeon Platinum 8488C)."]}}